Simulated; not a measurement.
{"formula": "CaLa2RhO6", "space_group": "P2_1/c", "property": "orbital make-up of the electronic states", "method": {"name": "r²SCAN, with Löwdin's projections of the states", "program": "our DFT code", "known_error": "In our tests on 61 crystals, our DFT code and VASP agreed within 0.05 eV on a centre and 1 point on a share nine times in ten, but another choice of orbitals often changes a share by 10 to 60% of itself, and typically moves a centre by 0.1 eV, or by 0.3 for an early metal's d and 0.7 for a metal's p."}, "notes": ["Our DFT code projects the states on free atoms' orbitals, made orthogonal by Löwdin's method, and our own script averages over energy, so counts and shares are approximate.", "A shell's centre is the mean energy of the middle 80% of its filled states, over all its element's atoms, and its marks are the means around their 10% and 90% points. Its count includes its share of the bonds, so a formally empty shell has one too.", "What a shell has below the lowest energy that is counted, as in the 2s bands of N, O and F, is left out, so its count can be short.", "Energies are from the valence-band top, and states are counted down to −12 eV. A shell may have gaps between its marks, so its centre is a mean and needn't be a level. Weight in a distant band can pull a mark far out, and the centre too.", "The shares of the highest filled and the lowest empty state are means over any states that are degenerate with them. Those within 0.3 eV can differ, since a flatter band nearby can outweigh that state.", "The rest of the states lies in shells that aren't named, such as most elements' outer s, or in no orbital, as between the atoms. Most metals' empty p shells aren't projected on, so their neighbours' counts and shares take in part of that weight.", "The empty d shell of Ca is projected on for the shares, and not for the counts.", "The d shells of Ca and La are wide enough to take in part of the neighbours' states, so their weight in the filled states can be too high.", "The f shell of La is empty in the free atom, so its count is mixed in from other states, and its weight in the filled states depends much on the projection.", "The remaining notes are on the crystal's structure and ground state.", "r²SCAN can choose the wrong magnetic order, or give one to a crystal that really has none."], "caution": "The crystal's structure or ground state is in some doubt; see the notes after the results.", "values": {"filled_shells": {"La 5d": {"electrons_per_atom": 1.2, "centre_eV": -3.47, "lower_mark_eV": -5.2, "upper_mark_eV": -1.6}, "La 4f": {"electrons_per_atom": 0.2, "centre_eV": -2.55, "lower_mark_eV": -4.5, "upper_mark_eV": -1.0}, "Rh 4d": {"electrons_per_atom": 6.9, "centre_eV": -3.37, "lower_mark_eV": -5.6, "upper_mark_eV": -0.3}, "O 2p": {"electrons_per_atom": 4.9, "centre_eV": -3.05, "lower_mark_eV": -5.1, "upper_mark_eV": -1.4}}, "shares_within_0.3_eV_of_the_valence_band_top_percent": {"Rh 4d": 54, "O 2p": 39, "La 5d": 3, "La 4f": 1, "Ca 3d": 1, "the rest": 2}, "shares_within_0.3_eV_of_the_conduction_band_bottom_percent": {"Rh 4d": 59, "O 2p": 33, "La 5d": 3, "La 4f": 1, "Ca 3d": 1, "the rest": 2}, "shares_of_the_highest_filled_state_percent": {"Rh 4d": 52, "O 2p": 42, "La 4f": 2, "La 5d": 2, "the rest": 2}, "shares_of_the_lowest_empty_state_percent": {"Rh 4d": 60, "O 2p": 31, "La 5d": 4, "Ca 3d": 2, "La 4f": 1, "the rest": 2}, "other_spins_edge_below_the_valence_band_top_eV": 0.23, "other_spins_edge_above_the_conduction_band_bottom_eV": 2.07, "top_and_bottom_have_opposite_spins": false}, "structure": {"cell": {"a": 5.667, "b": 5.949, "c": 9.815, "beta": 124.4}, "sites": [["Ca", "2a", 0, 0, 0], ["La", "4e", 0.2678, 0.0577, 0.7502], ["Rh", "2d", 0.5, 0, 0.5], ["O", "4e", 0.1616, 0.0413, 0.2697], ["O", "4e", 0.2683, 0.6859, 0.0514], ["O", "4e", 0.3805, 0.214, 0.0638]], "relaxed_in": "r²SCAN", "starting_structure": "a calculated one from the Alexandria database"}, "ground_state": {"method": "r²SCAN", "program": "our DFT code", "energy_above_hull_meV_per_atom": 2, "magnetic_order": "ferromagnetic"}, "notes_on_the_results": {"notes": ["The remaining notes are on the crystal's structure and ground state.", "Without a U, the gap in r²SCAN of a compound with moments on an open d shell can be several times too narrow.", "The ground state leaves out spin–orbit coupling, which is strong on Rh, and can change or remove the moments, and with them the order and any gap."]}, "run_times": {"this_property": ["Our DFT code, r²SCAN single point with density of states, 2 runs (20 atoms, 100 k-points, 700-point k-mesh for the density of states, spin-polarised): 86 to 97 s each on 16 vCPUs (AMD EPYC).", "Of these, the runs added for the analysis of the shells (methods run: r²SCAN) used 23 vCPU-minutes.", "Of these, the runs added for the analysis of the band edges (methods run: r²SCAN) used 26 vCPU-minutes.", "A calculation may also rest on runs that weren't added for it."]}}